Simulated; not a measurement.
{"formula": "MgCO3", "space_group": "R-3c", "property": "the elastic constants, and the bulk, shear and Young's moduli", "method": {"name": "small strains, starting from the crystal as relaxed in revPBE", "program": "our DFT code", "run_in": "revPBE", "as_run": ["Our DFT code strained the relaxed crystal, in revPBE."], "by_quantity": ["bulk modulus: revPBE, Hill's mean"], "in_general": "The cell is strained slightly along each independent direction, its atoms are relaxed, and the elastic constants are read from the stresses, in the ground state's own method and magnetic order. The moduli are Hill's means for a dense polycrystal at 0 K. They say how a perfect crystal gives at first, and nothing of when it yields or breaks. Our DFT code, VASP or ABINIT gives the forces and stresses, and our own scripts fit the constants to them. Outside our DFT code they also relax the atoms, and they correct VASP's stress for its cutoff."}, "notes": ["Our DFT code strained the relaxed crystal, in revPBE."], "values": {"bulk_modulus_in_GPa": 93, "shear_modulus_in_GPa": 57, "Young's_modulus_in_GPa": 142}, "structure": {"cell": {"a": 4.724, "c": 15.495}, "sites": [["Mg", "6b", 0, 0, 0], ["C", "6a", 0, 0, 0.25], ["O", "18e", 0.2748, 0, 0.25]], "relaxed_in": "revPBE", "starting_structure": "a measured one from the Crystallography Open Database"}, "notes_on_the_results": {"notes": ["Elastic constants in GPa (atoms relaxed under strains of about 1%, x along a and y in the plane of a and b): C₁₁ = 217, C₁₂ = 64.6, C₁₃ = 44.5, C₃₃ = 131, C₄₄ = 43.4, C₁₄ = 11.4.", "A polycrystal, by Hill's mean: bulk modulus 93.4 GPa, shear modulus 56.8 GPa, Young's modulus 142 GPa, Poisson's ratio 0.25."]}, "run_times": {"this_calculation": ["Our DFT code, revPBE relaxation in a fixed cell for the elastic constants, 4 runs (10 atoms, 196 k-points): from 35 s (4 steps) to 40 s (5 steps) on 4 vCPUs (Intel Xeon), summing to 2.5 min."]}}